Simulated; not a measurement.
{"formula": "PrMn6Sn6", "space_group": "Immm", "property": "Bader charges", "method": {"name": "r²SCAN, with Bader's analysis of the density", "program": "our DFT code", "known_error": "In our tests on ten compounds of lanthanides with 4f in the core, our DFT code's charge on the lanthanide was 0.03 to 0.08 e higher than VASP's, and no other element's differed by more."}, "notes": ["Sites are numbered by element in the order of the structure's list, and are given only where an element's atoms differ by 0.05 e or more.", "A Bader charge is not an oxidation state: in a salt it's usually smaller, and in an alloy it also counts how the atoms share the space.", "Our own script averages the atoms' charges, and gives any maximum of the density on a bond between two like atoms of a non-metal or metalloid to those atoms.", "Electrons between the atoms, as in an electride, count as an atom's unless the density has a maximum there.", "The values leave out spin–orbit coupling.", "The remaining notes are on the crystal's structure and ground state.", "Pr is calculated as trivalent, with its 4f electrons held in the core, so their moment and levels are left out. Its PAW file is pslibrary's, regenerated with an added f projector that was set by agreement with VASP.", "A non-collinear magnetic order, of which none was calculated, may be lower.", "The ground state's values with spin–orbit coupling are our DFT code's without it, plus the changes that VASP finds in r²SCAN, since our DFT code can't add it with our PAW files that hold 4f electrons in the core.", "r²SCAN can give a metal moments that are too large, or that the real one lacks, and can choose the wrong order.", "r²SCAN's large moments on Mn made several metals' volumes over 5% too large in our tests."], "caution": "The crystal's structure or ground state is in some doubt; see the notes after the results.", "structure": {"cell": {"a": 5.781, "b": 9.138, "c": 29.627}, "sites": [["Pr", "2a", 0, 0, 0], ["Pr", "4j", 0.5, 0, 0.169], ["Mn", "4h", 0, 0.2539, 0.5], ["Mn", "8k", 0.25, 0.25, 0.25], ["Mn", "8l", 0, 0.2526, 0.166], ["Mn", "16o", 0.2509, 0.2477, 0.0835], ["Sn", "4g", 0, 0.3394, 0], ["Sn", "4i", 0, 0, 0.1121], ["Sn", "4i", 0, 0, 0.2238], ["Sn", "4i", 0, 0, 0.4459], ["Sn", "4j", 0.5, 0, 0.0559], ["Sn", "4j", 0.5, 0, 0.2793], ["Sn", "4j", 0.5, 0, 0.3935], ["Sn", "8l", 0, 0.1575, 0.3311]], "relaxed_in": "r²SCAN", "starting_structure": "a calculated one from the Materials Project"}, "values": {"mean_charges_e": {"Pr": 1.34, "Mn": 0.31, "Sn": -0.53}, "charges_of_unlike_sites_e": {"Mn1": 0.26, "Mn2": 0.28, "Mn3": 0.33, "Mn4": 0.32, "Sn1": -0.43, "Sn2": -0.86, "Sn3": -0.62, "Sn4": -0.32, "Sn5": -0.78, "Sn6": -0.46, "Sn7": -0.36, "Sn8": -0.47}, "mean_basin_volumes_Å3": {"Pr": 21.1, "Mn": 14.7, "Sn": 25.2}}, "ground_state": {"method": "r²SCAN", "program": "our DFT code", "energy_above_hull_meV_per_atom": 14, "magnetic_order_without_4f_moments": "ferrimagnetic", "kind_of_order_is_decided_in_this_method": false}, "notes_on_the_results": {"notes": ["The remaining notes are on the crystal's structure and ground state.", "The magnetic order is undecided, since the lowest states are too close to rank with confidence."]}, "run_times": {"this_property": ["Our DFT code, r²SCAN single point with Bader charges (39 atoms, 120 k-points, spin-polarised): 2.6 min on 16 vCPUs (AMD EPYC)."]}}